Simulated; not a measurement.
{"formula": "TiTa2C2", "space_group": "C2/c", "property": "electric field gradients and quadrupole couplings", "method": {"name": "r²SCAN", "program": "dft", "known_error": "In our tests on 74 crystals, 83 quadrupole couplings of various elements lay typically 10% from the measured ones, and within 25% four times in five, though small ones can be far off."}, "notes": ["The gradients are for atoms at rest. Vzz is the tensor's principal value of largest size. A coupling is the size of eQVzz/h, for the isotope's tabulated quadrupole moment Q (Stone, IAEA, INDC(NDS)-0833, 2021). A site's number counts its element's sites in the structure's order.", "Spin–orbit coupling is left out, which can move the gradients at and beside Ta. In our tests it moved some heavy elements' by next to nothing, and Bi's in Bi₂Se₃ by over half."], "caution": "Some of these results are doubtful; see the notes after them.", "structure": {"cell": {"a": 5.364, "b": 9.334, "c": 5.376, "beta": 109.68}, "sites": [["Ti", "4e", 0, 0.0713, 0.25], ["Ta", "4e", 0, 0.4284, 0.25], ["Ta", "4e", 0, 0.7524, 0.25], ["C", "8f", 0.2478, 0.0827, 0.0014]], "relaxed_in": "r²SCAN", "starting_structure": "a calculated one from the Alexandria database"}, "values": {"sites": {"Ti": {"Vzz_1e21_V_per_m2": -2.27, "asymmetry": 0.63, "Vzz_axis": "towards a neighbouring C", "isotope": "49Ti", "quadrupole_coupling_size_MHz": 13.5, "highest_NQR_line_MHz": 2.78}, "Ta1": {"Vzz_1e21_V_per_m2": -17.7, "asymmetry": 0.44, "isotope": "181Ta", "quadrupole_coupling_size_MHz": 1354, "highest_NQR_line_MHz": 284}, "Ta2": {"Vzz_1e21_V_per_m2": 43.3, "asymmetry": 0.03, "isotope": "181Ta", "quadrupole_coupling_size_MHz": 3321, "highest_NQR_line_MHz": 712}, "C": {"Vzz_1e21_V_per_m2": -0.44, "asymmetry": 0.63}}}, "ground_state": {"method": "r²SCAN", "program": "dft", "energy_above_hull_meV_per_atom": 121, "magnetic_order": "none"}, "notes_on_the_results": {"notes": ["At Ta1, Ta2 and C, a coarser mesh of k-points may change the gradient by up to a quarter, or by 0.04 × 10²¹ V/m² where it is small.", "The remaining notes are on the crystal's structure and ground state.", "The crystal lies 121 meV per atom above another structure of this formula, one from our own calculations in space group R-3m."]}, "run_times": {"this_property": ["r²SCAN single point with electric field gradients, 2 runs (10 atoms): 23 s (1,470 k-points) and 26 s (15×15×15 k-mesh) on 16 vCPUs (AMD EPYC)."]}}